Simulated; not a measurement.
{"formula": "Ag4SF4", "space_group": "C2/m", "property": "optical response and colour of a metal", "method": {"name": "r²SCAN", "program": "dft", "known_error": "In our tests on 21 metals, its reflectance near 633 nm missed the measured one by 4 percentage points in the median, but by 19 to 28 in copper, TiN and AuAl₂, and in an earlier test by 38 in VN."}, "notes": ["The spectrum is that of independent particles, without local fields or spin–orbit coupling. The free electrons' damping isn't calculated, but taken as 0.1 eV. The transitions between bands are smeared by 0.1 eV, and their lifetimes, which would smooth peaks and dips, are left out.", "A reflectance is a flat surface's at normal incidence, and the colour is that of its mirror reflection in daylight. They and ε are means over polarisations. The film is free-standing and has that mean ε, and the sunlight is AM1.5G. The sphere is far smaller than the wavelength, and a value for a range is a mean over photon energy. The dip is the lowest clear local minimum from 390 to 750 nm, and its place is only rough.", "r²SCAN puts the filled d bands of Ag too high, so any transitions from them begin too low, in a true metal by some tenths of an eV.", "The lowest plasmon is taken as the first energy at which ε₁ rises through zero with an ε₂ under 2, or under 5 if that zero is sharp. The strongest peak of energy loss can lie far higher."], "structure": {"cell": {"a": 11.716, "b": 3.418, "c": 8.351, "beta": 120.37}, "sites": [["Ag", "4i", 0.2067, 0, 0.2965], ["Ag", "4i", 0.4127, 0, 0.132], ["S", "2a", 0, 0, 0], ["F", "4i", 0.1878, 0, 0.8065], ["F", "4i", 0.3728, 0, 0.5825]], "relaxed_in": "r²SCAN", "starting_structure": "a calculated one from the Alexandria database"}, "values": {"unscreened_plasma_energy_of_free_electrons_eV": 2.35, "least_unscreened_plasma_energy_over_polarisations_eV": 1.21, "polarisation_of_plasmon_and_onset": "in the direction in which the crystal conducts best", "lowest_plasmon_eV": 2.75, "interband_onset_eV": null, "width_of_clear_window_above_plasmon_eV": 0.0, "reflectance_percent": {"450 nm": 15, "550 nm": 18, "633 nm": 33, "650 nm": 35}, "permittivity_at_633_nm": {"ε1": -0.81, "ε2": 2.6}, "dip_in_reflectance": {"wavelength_nm": 580, "reflectance_percent": 15}, "interband_ε2": {"0.5 eV": 19, "0.75 eV": 5.8, "1 eV": 10, "1.25 eV": 7.1, "1.5 eV": 6.6, "2 eV": 2.1, "3 eV": 2.0, "5 eV": 2.1}, "plasmonic_quality_−ε1/ε2_at_633_nm": 0.31, "colour_CIELAB": {"L*": 52, "a*": 5, "b*": 7, "C*": 8}, "sunlight_absorbed_by_an_opaque_piece_percent": 62, "daylight_through_a_10_nm_film_percent": 79, "width_of_hyperbolic_range_eV": 0.31, "absorption_of_a_small_sphere_in_water_um2_per_um3": {"400 to 700 nm": 27, "700 to 1350 nm": 20}, "mean_interband_ε2_from_800_to_2500_nm": 8.4}, "ground_state": {"method": "r²SCAN", "program": "dft", "energy_above_hull_meV_per_atom": 65, "magnetic_order": "none"}, "notes_on_the_results": {"notes": ["The free electrons' plasma energy is 2.35 eV (3.5 along b, 1.7 at 46° from c and 1.2 at 16° from a). The plasmon is given for light polarised in the direction in which the crystal conducts best. With the transitions between bands, the lowest plasmon lies at 2.75 eV, where that polarisation's ε₁ rises through zero and ε₂, with the free electrons' part, is 1.2.", "Up to 8 eV, the mean ε₂ of the transitions between bands has local peaks of 11 at 1.0 eV, 2.5 at 2.5 eV and 2.9 at 5.9 eV. For light polarised in the direction in which the crystal conducts best, the ε₂ of the transitions between bands is already over 1 at 0.3 eV, the lowest energy that is looked at, so no onset is given. But it falls under 1 higher up. Counting only energies below 5 eV, it stays there longest from 3.04 eV, and that stretch ends at 4.23 eV. It is over 1 at the plasmon, so no clear window, in which it would stay under 1, opens there.", "At 633 nm, by axis, ε is −1.9 + 1.9i along b, −0.82 + 4.2i at 16° from a and 0.27 + 1.8i at 46° from c. Depending on the polarisation, the reflectance runs from 16 to 48%, a contrast of 33 points by the unrounded values.", "Between 0.5 and 5 eV, a small sphere of it in water absorbs with its most prominent peak at 1.74 eV, where its cross-section for each volume is 50 μm² per μm³ and ε is −3.6 + 2.1i for the polarisation that absorbs most. The sphere's plasmon needs ε₁ near −3.5 and a small ε₂.", "From 0.96 eV to 1.27 eV the crystal is hyperbolic: ε₁ is negative for one polarisation and positive for another, and in both larger in size than ε₂. The loss matters least at 1.05 eV, where ε is −15 + 5.5i along b and 8.7 + 4.5i at 30° from c. Its lower end is set by the positive ε₁, and just beyond it ε is 7.9 + 8.2i at 10° from c. Its upper end is set by the positive ε₁, and just beyond it ε is 8.6 + 8.7i at 19° from a. The next widest such range is from 0.65 to 0.88 eV."]}, "run_times": {"this_property": ["r²SCAN single point with independent-particle optics (9 atoms, 432 k-points, 216-point k-mesh for the optics, 100 bands, k·p interpolation between the k-points): 2.2 min on 4 vCPUs (Intel Xeon)."]}}